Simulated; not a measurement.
{"formula": "La2ScAg3", "space_group": "P4/mmm", "property": "relaxed structure and formation energy", "method": {"name": "r²SCAN", "program": "dft", "known_error": "On alloys and other crystals with few anions or none in our tests, it missed measured formation enthalpies by 0.05 eV per atom and volumes by 1.5% on average. Its competing phases and elements may have used any of our builds. Put on one zero, their energies agreed within 0.13 meV per atom in nine of ten, but about one magnetic run in fifty ended in another state."}, "notes": ["A learned potential took the relaxation's first steps, and DFT finished it. No distortion of lower symmetry was looked for, except any that an order of spins or orbitals brings, so the crystal may be unstable against one.", "The hull is built from a list of measured and predicted phases of these elements, in the same method. Most of those were relaxed by a learned potential and then loosely by DFT, which in a few left the potential's cell as it was.", "In our tests the cohesive energies of 22 transition metals missed by 0.4 eV per atom on average, and a compound carries its elements' errors in proportion.", "The states at the Fermi level are averaged over about 0.1 eV.", "A label such as Ag1 counts that element's sites, in the structure's order.", "The formation energy is relative to double hcp La, hcp Sc (ferromagnetic in r²SCAN, unlike the real metal; the moments lower that metal by about 40 meV per Sc atom) and fcc Ag.", "Our list of phases has no other structure of this formula, so none was compared."], "caution": "Some of these results are doubtful; see the notes after them.", "structure": {"cell": {"a": 3.606, "c": 11.446}, "sites": [["La", "2g", 0, 0, 0.3201], ["Sc", "1a", 0, 0, 0], ["Ag", "1d", 0.5, 0.5, 0.5], ["Ag", "2h", 0.5, 0.5, 0.1315]], "relaxed_in": "r²SCAN", "before_relaxation": {"source": "a calculated one from the Alexandria database", "space_group": "P4/mmm", "cell": {"a": 3.616, "c": 11.51}, "sites": [["La", "2g", 0, 0, 0.3211], ["Sc", "1a", 0, 0, 0], ["Ag", "1d", 0.5, 0.5, 0.5], ["Ag", "2h", 0.5, 0.5, 0.1335]]}}, "values": {"formation_energy_eV_per_atom": -0.236, "energy_above_hull_meV_per_atom": 31, "cohesive_energy_eV_per_atom": 3.65, "band_gap_eV": 0.0, "states_at_fermi_level_per_eV_per_atom": 0.92, "unenhanced_sommerfeld_coefficient_mJ_per_K2_per_mol_of_atoms": 2.18, "density_g_per_cm3": 7.21, "volume_Å3_per_atom": 24.81, "magnetic_order": "none", "list_of_orders": [{"order": "parallel spins", "energy_meV_per_magnetic_atom": -3.4}, {"order": "no moments", "energy_meV_per_magnetic_atom": 0}], "dimensions_of_bonding": 3, "is_polar": false, "nearest_neighbours_Å": {"Sc–Ag": 2.96, "La–Ag": 3.28}, "neighbours": {"La": "8 Ag (4 at 3.28 and 4 at 3.34 Å), 4 La at 3.61 Å and 1 Sc at 3.66 Å", "Sc": "8 Ag at 2.96 Å, 4 Sc at 3.61 Å and 2 La at 3.66 Å", "Ag1": "8 La at 3.28 Å and 4 Ag at 3.61 Å [cuboctahedron]", "Ag2": "4 Sc at 2.96 Å, 5 Ag (1 at 3.01 and 4 at 3.61 Å) and 4 La at 3.34 Å"}, "lowest_mixture_of_other_formulas": [{"formula": "LaAg", "space_group": "Pnma", "share_of_atoms": 0.667, "formation_energy_eV_per_atom": -0.268, "structure_is_by_analogy": true}, {"formula": "ScAg", "space_group": "Pm-3m", "share_of_atoms": 0.333, "formation_energy_eV_per_atom": -0.266, "structure_is_from": "the Materials Project"}], "energy_above_that_mixture_meV_per_atom": 31}, "notes_on_the_results": {"notes": ["This is the lowest state found from eight collinear starts. The list's distances and energies, per La, are from rougher runs with fewer k-points, on the structure relaxed from parallel spins. With the two compared states relaxed and with the full k-points, the lowest of them loses its moments."]}, "run_times": {"relaxation_and_ground_state": ["The learned potential PET-MAD, first guess at the structure, which DFT may not use (6 atoms): 13 s on 4 vCPUs (AMD EPYC).", "r²SCAN single point, 21 runs: from 7 s (6 atoms, 196 k-points, light settings) to 78 s (12 atoms, 128 k-points, spin-polarised, light settings) on 4 vCPUs (AMD EPYC), summing to 10 min.", "r²SCAN relaxation (6 atoms, 256 k-points, 5 steps): 20 s on 4 vCPUs (AMD EPYC).", "r²SCAN single point with band energies (6 atoms, 288 k-points, bands at 149 k-points): 28 s on 4 vCPUs (AMD EPYC).", "Together these used 44 vCPU-minutes."]}}